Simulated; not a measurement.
{"formula": "NaMn3Cl8", "space_group": "C2/m", "property": "relaxed structure and formation energy", "method": {"name": "r²SCAN+U+rVV10 (U = 1.7 eV on Mn)", "program": "dft", "known_error": "On oxides and halides with a U in our tests, it missed measured formation enthalpies by 0.03 eV per atom and volumes by 2% on average. Its competing phases and elements may have used any of our builds. Put on one zero, their energies agreed within 0.13 meV per atom in nine of ten, but about one magnetic run in fifty ended in another state."}, "notes": ["A learned potential took the relaxation's first steps, and DFT finished it. No distortion of lower symmetry was looked for, except any that an order of spins or orbitals brings, so the crystal may be unstable against one.", "The hull is built from a list of measured and predicted phases of these elements, in the same method. Most of those were relaxed by a learned potential and then loosely by DFT, which in a few left the potential's cell as it was.", "The energies of the metals with a U, and of O₂, F₂ and Cl₂, each have a shift that is fitted to measured formation enthalpies.", "A label such as Mn1 counts that element's sites, in the structure's order.", "The formation energy is relative to bcc Na, Mn's fitted energy and Cl₂'s fitted energy.", "Our list of phases has no other structure of this formula, so none was compared.", "r²SCAN+U+rVV10 can choose the wrong magnetic order, or give one to a crystal that really has none."], "caution": "Some of these results are doubtful; see the notes after them.", "values": {"formation_energy_eV_per_atom": -1.564, "energy_above_hull_meV_per_atom": 20, "band_gap_eV": 0.0, "states_at_fermi_level_per_eV_per_atom": 0.27, "unenhanced_sommerfeld_coefficient_mJ_per_K2_per_mol_of_atoms": 0.64, "density_g_per_cm3": 2.83, "volume_Å3_per_atom": 23.08, "magnetic_order": "ferromagnetic", "kind_of_order_is_decided_in_this_method": false, "net_moment_μB_per_formula_unit": 14.0, "dimensions_of_bonding": 2, "is_polar": false, "nearest_neighbours_Å": {"Mn–Cl": 2.33, "Na–Cl": 2.66}, "neighbours": {"Na": "6 Cl (2 at 2.66 and 4 at 2.68 Å) [NaCl₆ octahedron, angles 78 to 102°]", "Mn1": "6 Cl (4 at 2.33 and 2 at 2.67 Å) [MnCl₆ octahedron, uneven bonds]", "Mn2": "6 Cl (2 at 2.48, 2 at 2.56 and 2 at 2.61 Å) [MnCl₆ octahedron, angles 84 to 96°]", "Cl1": "2 Mn at 2.48 Å and 1 Na at 2.66 Å", "Cl2": "3 Mn (2 at 2.56 and 1 at 2.67 Å)", "Cl3": "2 Mn at 2.33 and 2.61 Å and 1 Na at 2.68 Å"}, "shortest_distances_of_other_pairs_Å": {"Na–Mn": 3.71, "Mn–Mn": 3.71}, "lowest_mixture_of_other_formulas": [{"formula": "MnCl2", "space_group": "R-3m", "share_of_atoms": 0.458, "formation_energy_eV_per_atom": -1.635, "structure_is_from": "the Materials Project"}, {"formula": "MnCl3", "space_group": "P-1", "share_of_atoms": 0.333, "formation_energy_eV_per_atom": -1.253, "structure_is_by_analogy": true}, {"formula": "Na6MnCl8", "space_group": "Fm-3m", "share_of_atoms": 0.208, "formation_energy_eV_per_atom": -2.003, "structure_is_from": "the Materials Project"}], "energy_above_that_mixture_meV_per_atom": 20}, "structure": {"cell": {"a": 12.965, "b": 7.423, "c": 7.091, "beta": 125.74}, "sites": [["Na", "2a", 0, 0, 0], ["Mn", "2b", 0, 0.5, 0], ["Mn", "4e", 0.25, 0.25, 0], ["Cl", "4i", 0.2515, 0, 0.2338], ["Cl", "4i", 0.2468, 0, 0.7475], ["Cl", "8j", 0.0034, 0.2819, 0.7667]], "relaxed_in": "r²SCAN+U+rVV10 (U = 1.7 eV on Mn)", "before_relaxation": {"source": "a calculated one from the Alexandria database", "space_group": "C2/m", "cell": {"a": 13.165, "b": 7.447, "c": 7.598, "beta": 122.74}, "sites": [["Na", "2a", 0, 0, 0], ["Mn", "2b", 0, 0.5, 0], ["Mn", "4e", 0.25, 0.25, 0], ["Cl", "4i", 0.2464, 0, 0.2099], ["Cl", "4i", 0.2545, 0, 0.7741], ["Cl", "8j", 0.0154, 0.2814, 0.7911]]}}, "notes_on_the_results": {"notes": ["The states at the Fermi level are averaged over about 0.1 eV. Its bands overlap so little that this average may be what gives it most of them, so they and the Sommerfeld coefficient are only rough.", "Through its 6 Cl, Na shares edges with 6 Mn. Through its 6 Cl, each Mn shares edges with 2 Na and 4 Mn.", "The strongest bonds, judged by their lengths, form layers, and the shortest contact between those is Cl–Cl at 3.63 Å.", "The magnetic order is undecided, since the lowest states are too close to rank with confidence.", "Occupations of the d shells' natural orbitals, out of 1 for each spin, with U = 1.7 eV on Mn: Mn1, majority 1.00 × 3, 0.99, 0.65 and minority 0.23, 0.13, 0.07, 0.04 × 2; Mn2, majority 1.00 × 3, 0.99 × 2 and minority 0.11, 0.08, 0.03, 0.02 × 2.", "The electrons with a U may settle in several states, and this is the lowest that a search found in this cell.", "It has no gap, as the valence and conduction bands overlap, by at least 0.05 eV.", "The crystal comes out as a metal with its U, which suits insulators: a U favours moments, and an order of charges or orbitals that would open a gap can be missed."]}, "run_times": {"relaxation_and_ground_state": ["The learned potential PET-OMat, first guess at the structure, which DFT may not use (12 atoms): 8 s on 4 vCPUs (AMD EPYC).", "r²SCAN+U+rVV10 single point, 4 runs (12 atoms, spin-polarised): from 9 s (24 k-points, light settings) to 13 s (3×3×3 k-mesh) on 4 vCPUs (AMD EPYC), summing to 46 s.", "r²SCAN+U+rVV10 single point, 17 runs (spin-polarised, light settings): from 7 s (12 atoms, 4×4×4 k-mesh) to 15 s (24 atoms, 36 k-points) on 16 vCPUs (AMD EPYC), summing to 2.9 min.", "r²SCAN+U+rVV10 search for the lowest filling of the orbitals, 2 runs (12 atoms, 2×2×2 k-mesh, spin-polarised, light settings): 21 to 73 s each on 4 vCPUs (AMD EPYC).", "r²SCAN+U+rVV10 relaxation, 9 runs (spin-polarised): from 22 s (12 atoms, 144 k-points, 3 steps) to 62 s (24 atoms, 192 k-points, 6 steps) on 16 vCPUs, summing to 5.4 min.", "r²SCAN+U+rVV10 single point with band energies, 3 runs (12 atoms, 384 k-points, spin-polarised): from 24 s (bands at 16 k-points) to 49 s (bands at 13 k-points) on 16 vCPUs (AMD EPYC), summing to 1.8 min.", "Together these used 2.9 vCPU-hours."]}}